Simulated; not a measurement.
{"material": "amorphous Si₈₉B₁₁ oxide", "family": "silicate glasses and oxynitrides", "design": {"base": "Si", "second": "B", "second_percent": 11, "third": null, "third_percent": 0, "fourth": null, "fourth_percent": 0, "nitrogen": 0}, "nominal_atomic_percent": {"B": 3.74, "O": 66.04, "Si": 30.22}, "method": "One cell of this glass, which learned potentials quenched from the melt and DFT then relaxed. One cell's values scatter about the glass's. Springs kept the hot anions from pairing. So fast a quench leaves more disorder than a real glass has, and the composition may really crystallise or unmix. VASP then calculated the cells in r²SCAN+rVV10 at one k-point, without spin. A cell counts as relaxed if no force is over 0.15 eV/Å. A learned potential proposes how the ions follow a strain or a field, and directions in which it slides are pinned. That can leave one cell's modulus a fifth too high. The moduli are Voigt's averages, an upper bound. Neighbours are counted within 1.32 times the cation's usual distance to its three nearest anions, and their means are over the cations. The mean bond length averages each kind of bond's median. The formation energy is from the elements' crystals and molecules, whose runs had their own cutoff and k-meshes, with no correction. The electrons' responses are plain r²SCAN's. The spectrum is of independent electrons on a finer mesh, with the empty bands raised by HSE06's shift. Tauc's line is fitted where α is 30,000 to 200,000 per cm, and no gap is given where it ends well below the cells' lowest transitions. The index is at 633 nm, from ε∞ in a finite field, with that spectrum's dispersion.", "check_against_measurements": {"summary": "Against measurements on dense films and bulk glasses of oxides and oxynitrides, this method's mean error, and its root-mean-square error in a change, were: density 1% low and 5% (45 cases); Young's modulus 18% low and 21% (29 cases); index 1% high and 3% (34 cases); dielectric constant κ 3% low and 37% (76 cases); Tauc gap 13% low and 23% (31 cases, and 1 with no value). Over amorphous materials of all sorts, they were 1% high and 2% for 50 bond lengths, and 1% high and 13% for 53 coordination numbers. No formation energy or thermal conductivity was compared.", "properties": {"density": {"bar": "met", "least_change_taken_as_resolved": "12%"}, "Young's modulus": {"bar": "missed, with an error in a change of 21% (23% among films), against a bar of 11% and 64% for predicting no change", "least_change_taken_as_resolved": "26%"}, "refractive index": {"bar": "missed, with an error in a change of 4.1% among films, against a bar of 3.5% and 19% for predicting no change", "least_change_taken_as_resolved": "7%"}, "dielectric constant κ": {"bar": "missed, with an error in a change of 37% (45% among films), against a bar of 15% and 90% for predicting no change", "least_change_taken_as_resolved": "57%"}, "Tauc gap": {"bar": "missed, with an error in a change of 23%, against a bar of 9% and 39% for predicting no change", "least_change_taken_as_resolved": "26%"}, "mean bond length": {"bar": "missed, with an error in a change of 2.7% among films, against a bar of 2% and 22% for predicting no change", "least_change_taken_as_resolved": "4%"}, "mean coordination number": {"bar": "missed, with an error in a change of 13% (15% among films), against a bar of 10% and 69% for predicting no change", "least_change_taken_as_resolved": "17%"}}}, "atoms_in_the_cell": {"B": 4, "O": 66, "Si": 30}, "density_g_per_cm3": 2.017, "youngs_modulus_gpa": 45.767, "mean_coordination": 3.882, "mean_bond_length_angstrom": 1.597, "formation_energy_ev_per_atom": -2.897, "static_dielectric_constant": 3.363, "refractive_index": 1.427, "tauc_gap_ev": 8.189, "bulk_modulus_gpa": 30.327, "shear_modulus_gpa": 18.329, "electronic_dielectric_constant": 2.017, "hse06_gap_between_levels_at_gamma_ev": 7.115, "failures": [], "structure_from_the_learned_potential": {"cubic_cell_side_angstrom": 11.706, "positions_angstrom": {"B": [[4.009, 7.062, 0.46], [6.843, 0.754, 1.383], [7.8, 4.781, 10.722], [3.613, 11.546, 11.442]], "O": [[3.144, 6.052, 0.833], [9.709, 1.349, 0.154], [1.112, 8.897, 4.28], [2.348, 11.343, 10.977], [0.404, 1.87, 1.248], [5.71, 4.15, 4.583], [8.417, 2.82, 8.491], [7.658, 3.755, 6.277], [4.92, 11.61, 4.678], [9.936, 4.899, 7.29], [4.524, 2.122, 3.338], [0.7, 4.313, 5.834], [11.1, 5.365, 10.392], [9.12, 11.658, 4.68], [9.268, 0.401, 9.096], [1.784, 9.847, 1.377], [4.075, 10.92, 0.868], [2.356, 7.421, 7.689], [11.705, 11.343, 4.766], [3.891, 8.295, 0.986], [9.641, 3.352, 1.678], [0.201, 7.215, 6.007], [4.557, 4.51, 2.301], [10.341, 7.804, 10.853], [0.895, 9.587, 6.779], [0.574, 4.564, 1.614], [8.153, 3.526, 11.173], [6.234, 0.26, 2.49], [2.158, 6.309, 4.713], [11.578, 11.228, 0.105], [10.526, 0.056, 2.397], [4.356, 5.868, 8.953], [10.481, 2.07, 3.925], [4.698, 9.252, 5.593], [8.065, 9.768, 9.046], [2.668, 3.284, 1.091], [10.667, 9.991, 9.405], [5.034, 6.826, 11.278], [1.867, 5.487, 9.433], [4.496, 4.282, 11.231], [0.155, 6.835, 3.156], [3.785, 9.69, 3.179], [10.296, 2.699, 6.573], [5.811, 10.175, 10.164], [11.682, 7.778, 8.576], [8.592, 5.861, 10.94], [10.321, 6.165, 1.18], [2.531, 10.857, 5.2], [0.927, 3.41, 10.897], [7.859, 0.729, 6.956], [10.564, 4.732, 3.56], [7.287, 10.077, 5.666], [4.482, 0.637, 10.754], [0.307, 3.743, 8.39], [2.935, 5.008, 6.958], [6.234, 8.457, 7.705], [6.73, 0.976, 9.444], [0.957, 9.079, 10.715], [6.727, 1.756, 4.692], [9.551, 10.474, 7.014], [6.64, 5.005, 10.03], [7.472, 1.964, 1.466], [3.057, 3.918, 4.54], [8.244, 3.642, 3.798], [5.809, 10.766, 7.664], [6.849, 0.062, 0.218]], "Si": [[5.986, 0.061, 10.562], [8.722, 2.557, 0.617], [1.058, 10.204, 5.263], [4.424, 3.7, 3.694], [2.892, 5.974, 8.263], [5.62, 1.018, 3.779], [3.379, 9.661, 1.635], [2.21, 4.889, 5.516], [0.882, 7.305, 4.511], [9.412, 10.565, 8.637], [0.615, 4.518, 9.773], [3.706, 4.508, 0.924], [3.947, 10.339, 4.636], [8.98, 3.551, 7.158], [5.135, 5.49, 10.331], [8.022, 1.247, 8.507], [1.082, 3.264, 0.792], [8.432, 11.184, 6.058], [10.497, 0.429, 3.979], [1.22, 10.374, 11.65], [11.258, 5.572, 2.355], [10.108, 6.27, 11.288], [11.295, 3.965, 6.959], [0.876, 8.021, 7.267], [7.077, 3.33, 4.845], [9.739, 3.373, 3.3], [11.337, 8.63, 9.902], [5.969, 9.608, 6.51], [10.973, 0.725, 0.978], [6.472, 9.713, 8.772]]}}, "structure_relaxed_by_dft": {"cubic_cell_side_angstrom": 11.692, "positions_angstrom": {"B": [[4.002, 7.049, 0.468], [6.836, 0.74, 1.396], [7.789, 4.771, 10.708], [3.604, 11.542, 11.432]], "O": [[3.127, 6.034, 0.828], [9.694, 1.346, 0.137], [1.109, 8.897, 4.28], [2.335, 11.342, 10.974], [0.404, 1.851, 1.237], [5.697, 4.147, 4.574], [8.406, 2.83, 8.483], [7.65, 3.762, 6.268], [4.917, 11.594, 4.698], [9.933, 4.903, 7.276], [4.521, 2.112, 3.332], [0.7, 4.31, 5.814], [11.081, 5.353, 10.373], [9.099, 11.644, 4.665], [9.28, 0.419, 9.073], [1.779, 9.834, 1.38], [4.068, 10.905, 0.868], [2.356, 7.423, 7.672], [11.686, 11.346, 4.762], [3.886, 8.278, 1.006], [9.633, 3.346, 1.671], [0.2, 7.201, 5.998], [4.571, 4.495, 2.282], [10.328, 7.8, 10.839], [0.875, 9.579, 6.775], [0.581, 4.54, 1.624], [8.131, 3.514, 11.16], [6.227, 0.247, 2.504], [2.17, 6.315, 4.71], [11.549, 11.191, 0.106], [10.496, 0.066, 2.389], [4.352, 5.876, 8.937], [10.466, 2.076, 3.926], [4.679, 9.23, 5.599], [8.058, 9.784, 9.043], [2.674, 3.261, 1.095], [10.668, 9.98, 9.383], [5.027, 6.813, 11.269], [1.862, 5.488, 9.415], [4.489, 4.275, 11.205], [0.173, 6.823, 3.148], [3.773, 9.691, 3.187], [10.277, 2.693, 6.561], [5.793, 10.158, 10.157], [11.665, 7.757, 8.565], [8.58, 5.848, 10.937], [10.321, 6.154, 1.175], [2.524, 10.851, 5.211], [0.94, 3.408, 10.885], [7.85, 0.73, 6.946], [10.548, 4.733, 3.557], [7.272, 10.06, 5.658], [4.479, 0.647, 10.745], [0.306, 3.735, 8.375], [2.931, 5.004, 6.944], [6.233, 8.445, 7.712], [6.736, 0.962, 9.437], [0.97, 9.062, 10.693], [6.722, 1.754, 4.698], [9.544, 10.462, 6.998], [6.634, 5.004, 10.007], [7.472, 1.95, 1.48], [3.047, 3.918, 4.512], [8.226, 3.642, 3.787], [5.798, 10.755, 7.652], [6.836, 0.058, 0.224]], "Si": [[5.979, 0.059, 10.556], [8.708, 2.549, 0.616], [1.047, 10.204, 5.264], [4.418, 3.693, 3.679], [2.889, 5.974, 8.246], [5.614, 1.009, 3.789], [3.376, 9.649, 1.641], [2.211, 4.886, 5.5], [0.888, 7.303, 4.503], [9.415, 10.564, 8.621], [0.616, 4.511, 9.757], [3.702, 4.494, 0.916], [3.938, 10.329, 4.647], [8.97, 3.561, 7.15], [5.131, 5.486, 10.307], [8.019, 1.254, 8.495], [1.087, 3.246, 0.794], [8.417, 11.169, 6.045], [10.476, 0.436, 3.971], [1.215, 10.356, 11.636], [11.253, 5.563, 2.351], [10.097, 6.263, 11.271], [11.286, 3.957, 6.943], [0.871, 8.012, 7.257], [7.064, 3.331, 4.841], [9.723, 3.375, 3.294], [11.328, 8.617, 9.887], [5.959, 9.584, 6.507], [10.951, 0.715, 0.966], [6.468, 9.709, 8.766]]}}, "run_times": ["melt and quench on the learned potential PET-MAD-S 1.6 (with VASP's single points, to correct its pressure), 6 runs (98 to 103 atoms): 2,919 to 8,096 s each on 4 vCPUs (AMD EPYC, Intel Xeon).", "r²SCAN+rVV10 relaxation in VASP, 6 runs (98 to 103 atoms): 263 to 669 s each on 16 vCPUs (AMD EPYC, Intel Xeon).", "r²SCAN response to a field in VASP, 4 runs (100 to 103 atoms): 1,562 to 2,490 s each on 16 vCPUs (AMD EPYC).", "r²SCAN response to a field in VASP (again, by damped steps, as the Born charges had missed their sum rule), 4 runs (100 to 103 atoms): 1,241 to 2,941 s each on 16 vCPUs (AMD EPYC, Intel Xeon).", "r²SCAN+rVV10 force constants in VASP, 4 runs (100 to 103 atoms): 507 to 812 s each on 16 vCPUs (AMD EPYC, Intel Xeon).", "r²SCAN+rVV10 elastic constants in VASP, 6 runs (98 to 103 atoms): 708 to 1,563 s each on 16 vCPUs (AMD EPYC).", "HSE06 levels in VASP, 4 runs (100 to 103 atoms): 151 to 176 s each on 16 vCPUs (AMD EPYC, Intel Xeon).", "r²SCAN optical spectrum in VASP, 4 runs (100 to 103 atoms): 346 to 772 s each on 16 vCPUs (AMD EPYC, Intel Xeon)."]}